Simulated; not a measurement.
{"formula": "KAuS", "space_group": "Cmcm", "property": "Bader charges", "method": {"name": "r²SCAN+rVV10, with Bader's analysis of the density", "program": "our DFT code", "known_error": "In our tests on over 100 crystals, our DFT code's and VASP's mean charges of an element differed by 0.01 e in the median, and by about 0.3 e at most, in perchlorates, where our DFT code's match a calculation with all the electrons."}, "notes": ["A Bader charge is not an oxidation state: in a salt it's usually smaller, and in an alloy it also counts how the atoms share the space.", "Our own script averages the atoms' charges, and gives any maximum of the density on a bond between two like atoms of a non-metal or metalloid to those atoms.", "The values leave out spin–orbit coupling.", "The remaining notes are on the crystal's structure and ground state.", "The gap in r²SCAN+rVV10 is typically 20 to 30% too narrow, by our tests.", "With spin–orbit coupling a gap in r²SCAN+rVV10 is usually too narrow, so it needn't be nearer the real one than the gap without."], "caution": "The crystal's structure or ground state is in some doubt; see the notes after the results.", "structure": {"cell": {"a": 6.237, "b": 7.841, "c": 6.446}, "sites": [["K", "4c", 0, 0.3723, 0.25], ["Au", "4a", 0, 0, 0], ["S", "4c", 0, 0.7872, 0.25]], "relaxed_in": "r²SCAN+rVV10", "starting_structure": "a measured one from the Crystallography Open Database"}, "values": {"mean_charges_e": {"K": 0.82, "Au": -0.06, "S": -0.76}, "mean_basin_volumes_Å3": {"K": 20.5, "Au": 29.5, "S": 28.8}}, "ground_state": {"method": "r²SCAN+rVV10", "program": "our DFT code", "energy_above_hull_meV_per_atom": 0, "magnetic_order": "none"}, "notes_on_the_results": {"notes": ["The remaining notes are on the crystal's structure and ground state.", "Only estimates put some other structures of this formula higher, so one may still be lower. They rest partly on a stored DFT result in our DFT code's r²SCAN, shifted by a fit to the scale of our DFT code's r²SCAN+rVV10, and partly on a structure that a learned potential relaxed, and DFT didn't."]}, "run_times": {"this_property": ["Our DFT code, r²SCAN+rVV10 single point with Bader charges (6 atoms, 240 k-points): 10 s on 4 vCPUs (AMD EPYC)."]}}